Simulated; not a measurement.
{"formula": "Cs3RhI6", "space_group": "C2/m", "property": "orbital make-up of the electronic states", "method": {"name": "r²SCAN+rVV10, with Löwdin's projections of the states", "program": "our DFT code", "known_error": "In our tests on 61 crystals, our DFT code and VASP agreed within 0.05 eV on a centre and 1 point on a share nine times in ten, but another choice of orbitals often changes a share by 10 to 60% of itself, and typically moves a centre by 0.1 eV, or by 0.3 for an early metal's d and 0.7 for a metal's p."}, "notes": ["Our DFT code projects the states on free atoms' orbitals, made orthogonal by Löwdin's method, and our own script averages over energy, so counts and shares are approximate.", "A shell's centre is the mean energy of the middle 80% of its filled states, over all its element's atoms, and its marks are the means around their 10% and 90% points. Its count includes its share of the bonds, so a formally empty shell has one too.", "Energies are from the valence-band top, and states are counted down to −12 eV, or −17 for Cs 5p and I 5p. A shell may have gaps between its marks, so its centre is a mean and needn't be a level. Weight in a distant band can pull a mark far out, and the centre too.", "The shares of the highest filled and the lowest empty state are means over any states that are degenerate with them. Those within 0.3 eV can differ, since a flatter band nearby can outweigh that state.", "The rest of the states lies in shells that aren't named, such as most elements' outer s, or in no orbital, as between the atoms. Most metals' empty p shells aren't projected on, so their neighbours' counts and shares take in part of that weight.", "The empty d shell of Cs isn't projected on, so the other atoms' shares take in part of that weight.", "These states are calculated without spin–orbit coupling, which would split Cs 5p and I 5p.", "The remaining notes are on the crystal's structure and ground state.", "In our tests on compounds of Rh, Ir, Pd, Pt or Au with oxygen or a halogen, the gap in r²SCAN+rVV10 was typically 30 to 50% narrower than HSE06's, which may itself be too wide.", "With spin–orbit coupling a gap in r²SCAN+rVV10 is usually too narrow, so it needn't be nearer the real one than the gap without."], "values": {"filled_shells": {"Cs 5p": {"electrons_per_atom": 6.0, "centre_eV": -7.59, "lower_mark_eV": -7.8, "upper_mark_eV": -7.5}, "Rh 4d": {"electrons_per_atom": 8.2, "centre_eV": -1.74, "lower_mark_eV": -3.1, "upper_mark_eV": -0.1}, "I 5p": {"electrons_per_atom": 5.4, "centre_eV": -1.32, "lower_mark_eV": -3.0, "upper_mark_eV": -0.2}}, "shares_within_0.3_eV_of_the_valence_band_top_percent": {"I 5p": 74, "Rh 4d": 24, "the rest": 2}, "shares_within_0.3_eV_of_the_conduction_band_bottom_percent": {"I 5p": 47, "Rh 4d": 43, "the rest": 10}, "shares_of_the_highest_filled_state_percent": {"I 5p": 96, "Rh 4d": 3, "the rest": 1}, "shares_of_the_lowest_empty_state_percent": {"Rh 4d": 44, "I 5p": 42, "the rest": 14}}, "structure": {"cell": {"a": 14.092, "b": 8.212, "c": 9.113, "beta": 120.05}, "sites": [["Cs", "2a", 0, 0, 0], ["Cs", "4i", 0.226, 0, 0.7398], ["Rh", "2d", 0, 0.5, 0.5], ["I", "4i", 0.2973, 0, 0.2235], ["I", "8j", 0.0606, 0.2697, 0.3533]], "relaxed_in": "r²SCAN+rVV10", "starting_structure": "a calculated one from the Alexandria database"}, "ground_state": {"method": "r²SCAN+rVV10", "program": "our DFT code", "energy_above_hull_meV_per_atom": 79, "magnetic_order": "none"}, "notes_on_the_results": {"notes": ["The highest energy at which Cs 5p holds most of the states is −7.44 eV, and the next band begins 3.65 eV above that."]}, "run_times": {"this_property": ["Our DFT code, r²SCAN+rVV10 single point with density of states (10 atoms, 4×4×4 k-mesh, 448-point k-mesh for the density of states): 54 s on 16 vCPUs (Intel Xeon)."]}}